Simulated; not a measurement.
{"material": "β-Al₀.₇₅In₀.₂₅GaO₃/β-Al₀.₇₅In₀.₅Ga₀.₇₅O₃ on β-Al₀.₇₅In₀.₅Ga₀.₇₅O₃(−201)", "family": "junctions of β-Ga₂O₃'s alloys", "design": {"substrate": "beta-Al0.75In0.5Ga0.75O3", "face": "-201", "first": "beta-Al0.75In0.25GaO3", "second": "beta-Al0.75In0.5Ga0.75O3"}, "junction": "β-Al₀.₇₅In₀.₂₅GaO₃/β-Al₀.₇₅In₀.₅Ga₀.₇₅O₃ on β-Al₀.₇₅In₀.₅Ga₀.₇₅O₃(−201)", "structure": "β-gallia", "substrate": "β-Al₀.₇₅In₀.₅Ga₀.₇₅O₃", "face": "(−201)", "method": {"program": "dft", "version": "0.2.0 for most permittivities and relaxations of superlattices", "settings": "PAW at 520 eV. Each layer is relaxed in r²SCAN as a strained bulk crystal. Its band edges are those of a dielectric-dependent hybrid, which is PBE0 with its share of exact exchange set once to the inverse of the layer's electronic permittivity in r²SCAN. r²SCAN adds the shifts from a finer k-mesh and from spin–orbit coupling. The potentials at the atoms of an r²SCAN superlattice line up the two layers, whose middles are held while the interfaces relax, and the barriers are the mean of its two interfaces'."}, "check_against_measurements": {"summary": "The barrier for electrons was compared with 10 measured junctions of β-(Al,Ga)₂O₃ on β-Ga₂O₃ (Bhuiyan et al., 2020, 2021 and 2023; Wakabayashi et al., 2018), each a valence offset from photoemission plus measured gaps, with up to 52% Al, which was rounded to eighths. Its mean error was 0.07 eV in a value and 0.12 eV in a change between two junctions, but nine of the ten come from one laboratory and are uncertain by 0.15 to 0.2 eV, and four are on (100), which isn't offered here since its calculated value depends by up to 0.2 eV on where the alloy's cell is cut. The barrier for holes, on which the type of alignment rests, failed its check, and the face's effect, alloys with In or more Al, other substrates and the gaps are unchecked.", "properties": {"barrier for electrons": {"bar": "met", "least_change_taken_as_resolved": "0.2 eV"}}, "failed": {"barrier for holes": "an error in a change of 0.133 eV, against a bar of 0.06 and 0.125 for predicting no change"}}, "warnings": "An alloy is one small ordered cell, the interfaces are undoped, and the atoms don't vibrate. Whether a layer could be grown, or would relax its strain, separate or take another structure, is untested.", "definitions": "The barrier for electrons is the second layer's conduction edge less the first's, and that for holes is the first's valence edge less the second's. Of the four methods, the last is the result, and the only one that the check against measurements speaks of. The substrate only sets the lattice in the plane. Strain is positive under tension, against a lattice that in an alloy is interpolated linearly between calculated ones.", "barriers_from_the_first_layer_into_the_second_eV": {"r²SCAN": {"electrons": -0.158, "holes": -0.139}, "HSE06": {"electrons": -0.176, "holes": -0.15}, "dielectric-dependent hybrid": {"electrons": -0.188, "holes": -0.16}, "that hybrid with spin–orbit coupling": {"electrons": -0.188, "holes": -0.16}}, "calculated_alignment": "straddling (type I)", "layers": [{"material": "β-Al₀.₇₅In₀.₂₅GaO₃", "is_an_ordered_model_of_an_alloy": true, "strains_along_the_cell_vectors_in_the_plane_percent": [1.76, 1.55], "principal_strains_in_the_plane_percent": [1.55, 1.76], "strain_along_the_growth_percent": -1.38, "mean_bonds_A": {"In–O": 2.148, "Al–O": 1.967, "Ga–O in tetrahedra": 1.855}, "electronic_permittivity_r2scan": 3.52, "share_of_exact_exchange": 0.284, "orbitals_of_the_edges_r2scan": {"valence": {"O 2p": 0.983, "Ga 3d": 0.009}, "conduction": {"O 2s": 0.29, "O 2p": 0.07, "In 5s": 0.157, "Al 3s": 0.13, "Ga 4s": 0.342, "Ga 4p": 0.006}}, "gap_eV": {"r²SCAN": 3.132, "HSE06": 4.23, "dielectric-dependent hybrid": 5.304, "that hybrid with spin–orbit coupling": 5.305}, "structure_before_relaxing_A": {"symbols": ["O", "O", "O", "O", "O", "O", "O", "O", "O", "O", "O", "O", "In", "Al", "Al", "Al", "Ga", "Ga", "Ga", "Ga"], "cell": [[15.048914, 0.0, 0.0], [0.0, 3.084, 0.0], [3.386167, 0.0, 4.62645]], "positions": [[3.33826, 0.0, 1.00394], [10.862717, 1.542, 1.00394], [13.3108, 0.0, 1.017819], [5.786343, 1.542, 1.017819], [8.361596, 0.0, 1.226009], [15.886053, 1.542, 1.226009], [10.073486, 0.0, 3.400441], [2.549029, 1.542, 3.400441], [5.124281, 0.0, 3.608631], [12.648738, 1.542, 3.608631], [15.096821, 0.0, 3.622511], [7.572364, 1.542, 3.622511], [5.136948, 0.0, 0.027759], [12.661405, 1.542, 0.027759], [13.298134, 0.0, 4.598692], [5.773677, 1.542, 4.598692], [14.998186, 0.0, 1.781183], [7.473729, 1.542, 1.781183], [3.436895, 0.0, 2.845267], [10.961352, 1.542, 2.845267]]}, "structure_after_relaxing_A": {"symbols": ["O", "O", "O", "O", "O", "O", "O", "O", "O", "O", "O", "O", "In", "Al", "Al", "Al", "Ga", "Ga", "Ga", "Ga"], "cell": [[15.048914, 0.0, 0.0], [0.0, 3.084, 0.0], [3.520254, 0.0, 4.607846]], "positions": [[3.166546, -0.0, 1.017306], [10.991771, 1.542, 0.956376], [13.30908, 0.0, 0.960038], [5.937022, 1.542, 1.107535], [8.567626, -0.0, 1.217346], [15.853351, 1.542, 1.190795], [10.389394, 0.0, 3.345213], [2.533839, 1.542, 3.435356], [5.06573, -0.0, 3.68016], [12.870095, 1.542, 3.684375], [15.190644, 0.0, 3.619872], [7.475563, 1.542, 3.562181], [5.113962, -0.0, -0.019653], [12.640262, 1.542, -0.000901], [13.544208, -0.0, 4.604998], [5.754726, 1.542, 4.584013], [14.992853, -0.0, 1.743308], [7.648546, 1.542, 1.69813], [3.395118, -0.0, 2.880884], [11.251339, 1.542, 2.811127]]}}, {"material": "β-Al₀.₇₅In₀.₅Ga₀.₇₅O₃", "is_an_ordered_model_of_an_alloy": true, "strains_along_the_cell_vectors_in_the_plane_percent": [0.0, 0.0], "principal_strains_in_the_plane_percent": [0.0, 0.0], "strain_along_the_growth_percent": 0.19, "mean_bonds_A": {"In–O": 2.14, "Al–O": 1.976, "Al–O in tetrahedra": 1.802, "Ga–O in tetrahedra": 1.841}, "electronic_permittivity_r2scan": 3.53, "share_of_exact_exchange": 0.283, "orbitals_of_the_edges_r2scan": {"valence": {"O 2p": 0.97, "Al 3p": 0.011, "Ga 4p": 0.005}, "conduction": {"O 2s": 0.272, "O 2p": 0.106, "In 5s": 0.235, "In 5p": 0.016, "Al 3s": 0.092, "Al 3p": 0.006, "Ga 4s": 0.267, "Ga 4p": 0.006}}, "gap_eV": {"r²SCAN": 2.835, "HSE06": 3.904, "dielectric-dependent hybrid": 4.955, "that hybrid with spin–orbit coupling": 4.957}, "structure_before_relaxing_A": {"symbols": ["O", "O", "O", "O", "O", "O", "O", "O", "O", "O", "O", "O", "In", "Al", "In", "Al", "Al", "Ga", "Ga", "Ga"], "cell": [[15.048914, 0.0, 0.0], [0.0, 3.084, 0.0], [3.455896, 0.0, 4.711415]], "positions": [[3.353391, 0.0, 1.022377], [10.877848, 1.542, 1.022377], [13.32614, 0.0, 1.036511], [5.801683, 1.542, 1.036511], [8.380074, 0.0, 1.248525], [15.904531, 1.542, 1.248525], [10.124736, 0.0, 3.46289], [2.600279, 1.542, 3.46289], [5.178669, 0.0, 3.674904], [12.703126, 1.542, 3.674904], [15.151418, 0.0, 3.689038], [7.626961, 1.542, 3.689038], [5.137366, 0.0, 0.028268], [12.661823, 1.542, 0.028268], [13.367444, 0.0, 4.683147], [5.842987, 1.542, 4.683147], [15.025032, 0.0, 1.813895], [7.500575, 1.542, 1.813895], [3.479778, 0.0, 2.89752], [11.004235, 1.542, 2.89752]]}, "structure_after_relaxing_A": {"symbols": ["O", "O", "O", "O", "O", "O", "O", "O", "O", "O", "O", "O", "In", "Al", "In", "Al", "Al", "Ga", "Ga", "Ga"], "cell": [[15.048914, 0.0, 0.0], [0.0, 3.084, 0.0], [3.494839, 0.0, 4.720564]], "positions": [[3.14277, 0.0, 1.072826], [11.17286, 1.542, 1.003584], [13.524986, -0.0, 0.927576], [5.766944, 1.542, 1.174625], [8.30814, 0.0, 1.329552], [15.851182, 1.542, 1.266978], [10.226531, -0.0, 3.366419], [2.638506, 1.542, 3.485523], [5.074484, 0.0, 3.829403], [12.75805, 1.542, 3.551724], [15.380001, -0.0, 3.596582], [7.385471, 1.542, 3.708648], [5.039123, 0.0, -0.014775], [12.844232, 1.542, -0.005639], [13.514876, -0.0, 4.710899], [5.701887, 1.542, 4.771973], [15.109181, -0.0, 1.789042], [7.434282, 1.542, 1.858262], [3.459353, 0.0, 2.928656], [11.104676, 1.542, 2.853784]]}}], "superlattice": {"thicknesses_A": {"β-Al₀.₇₅In₀.₂₅GaO₃": 13.8, "β-Al₀.₇₅In₀.₅Ga₀.₇₅O₃": 14.2}, "atoms_held": [1, 4, 7, 10, 13, 16, 19, 22, 25, 28, 31, 34, 37, 40, 43, 46, 49, 52, 55, 58, 61, 64, 67, 70, 73, 76, 79, 82, 85, 88, 91, 94, 97, 100, 103, 106, 109, 112, 115, 118], "structure_before_relaxing_A": {"symbols": ["O", "O", "O", "O", "O", "O", "O", "O", "O", "O", "O", "O", "O", "O", "O", "O", "O", "O", "O", "O", "O", "O", "O", "O", "O", "O", "O", "O", "O", "O", "O", "O", "O", "O", "O", "O", "In", "In", "In", "Al", "Al", "Al", "Al", "Al", "Al", "Al", "Al", "Al", "Ga", "Ga", "Ga", "Ga", "Ga", "Ga", "Ga", "Ga", "Ga", "Ga", "Ga", "Ga", "O", "O", "O", "O", "O", "O", "O", "O", "O", "O", "O", "O", "O", "O", "O", "O", "O", "O", "O", "O", "O", "O", "O", "O", "O", "O", "O", "O", "O", "O", "O", "O", "O", "O", "O", "O", "In", "In", "In", "Al", "Al", "Al", "In", "In", "In", "Al", "Al", "Al", "Al", "Al", "Al", "Ga", "Ga", "Ga", "Ga", "Ga", "Ga", "Ga", "Ga", "Ga"], "cell": [[15.048914, 0.0, 0.0], [0.0, 3.084, 0.0], [5.996365, 0.0, 27.98523]], "positions": [[3.166546, 0.0, 1.017306], [6.6868, 0.0, 5.625152], [10.207054, 0.0, 10.232998], [10.991771, 1.542, 0.956376], [14.512025, 1.542, 5.564222], [2.983365, 1.542, 10.172068], [13.30908, 0.0, 0.960038], [1.78042, 0.0, 5.567884], [5.300674, 0.0, 10.17573], [5.937022, 1.542, 1.107535], [9.457276, 1.542, 5.715381], [12.97753, 1.542, 10.323227], [8.567626, 0.0, 1.217346], [12.08788, 0.0, 5.825192], [15.608134, 0.0, 10.433038], [0.804437, 1.542, 1.190795], [4.324691, 1.542, 5.798641], [7.844945, 1.542, 10.406487], [10.389394, 0.0, 3.345213], [13.909648, 0.0, 7.953059], [17.429902, 0.0, 12.560905], [2.533839, 1.542, 3.435356], [6.054093, 1.542, 8.043202], [9.574347, 1.542, 12.651048], [5.06573, 0.0, 3.68016], [8.585984, 0.0, 8.288006], [12.106238, 0.0, 12.895852], [12.870095, 1.542, 3.684375], [16.390349, 1.542, 8.292221], [4.861689, 1.542, 12.900067], [15.190644, 0.0, 3.619872], [3.661984, 0.0, 8.227718], [7.182238, 0.0, 12.835564], [7.475563, 1.542, 3.562181], [10.995817, 1.542, 8.170027], [14.516071, 1.542, 12.777873], [11.110327, 0.0, 27.965577], [8.634216, 0.0, 4.588193], [12.15447, 0.0, 9.196039], [18.636627, 1.542, 27.984329], [1.111602, 1.542, 4.606945], [4.631856, 1.542, 9.214791], [13.544208, 0.0, 4.604998], [2.015548, 0.0, 9.212844], [5.535802, 0.0, 13.82069], [5.754726, 1.542, 4.584013], [9.27498, 1.542, 9.191859], [12.795234, 1.542, 13.799705], [14.992853, 0.0, 1.743308], [3.464193, 0.0, 6.351154], [6.984447, 0.0, 10.959], [7.648546, 1.542, 1.69813], [11.1688, 1.542, 6.305976], [14.689054, 1.542, 10.913822], [3.395118, 0.0, 2.880884], [6.915372, 0.0, 7.48873], [10.435626, 0.0, 12.096576], [11.251339, 1.542, 2.811127], [14.771593, 1.542, 7.418973], [3.242933, 1.542, 12.026819], [13.703532, 0.0, 14.896364], [17.198371, 0.0, 19.616928], [5.644296, 0.0, 24.337492], [6.684708, 1.542, 14.827122], [10.179547, 1.542, 19.547686], [13.674386, 1.542, 24.26825], [9.036834, 0.0, 14.751114], [12.531673, 0.0, 19.471678], [16.026512, 0.0, 24.192242], [16.327706, 1.542, 14.998163], [4.773631, 1.542, 19.718727], [8.26847, 1.542, 24.439291], [3.819988, 0.0, 15.15309], [7.314827, 0.0, 19.873654], [10.809666, 0.0, 24.594218], [11.36303, 1.542, 15.090516], [14.857869, 1.542, 19.81108], [18.352708, 1.542, 24.531644], [5.738379, 0.0, 17.189957], [9.233218, 0.0, 21.910521], [12.728057, 0.0, 26.631085], [13.199268, 1.542, 17.309061], [16.694107, 1.542, 22.029625], [20.188946, 1.542, 26.750189], [15.635246, 0.0, 17.652941], [19.130085, 0.0, 22.373505], [7.57601, 0.0, 27.094069], [8.269898, 1.542, 17.375262], [11.764737, 1.542, 22.095826], [15.259576, 1.542, 26.81639], [10.891849, 0.0, 17.42012], [14.386688, 0.0, 22.140684], [17.881527, 0.0, 26.861248], [17.946233, 1.542, 17.532186], [6.392158, 1.542, 22.25275], [9.886997, 1.542, 26.973314], [15.599885, 0.0, 13.808763], [4.04581, 0.0, 18.529327], [7.540649, 0.0, 23.249891], [8.35608, 1.542, 13.817899], [11.850919, 1.542, 18.538463], [15.345758, 1.542, 23.259027], [9.026724, 0.0, 18.534437], [12.521563, 0.0, 23.255001], [16.016402, 0.0, 27.975565], [16.262649, 1.542, 18.595511], [19.757488, 1.542, 23.316075], [2.207048, 1.542, 0.051409], [10.621029, 0.0, 15.61258], [14.115868, 0.0, 20.333144], [17.610707, 0.0, 25.053708], [17.995044, 1.542, 15.6818], [6.440969, 1.542, 20.402364], [9.935808, 1.542, 25.122928], [14.020115, 0.0, 16.752194], [17.514954, 0.0, 21.472758], [5.960879, 0.0, 26.193322], [6.616524, 1.542, 16.677322], [10.111363, 1.542, 21.397886], [13.606202, 1.542, 26.11845]]}, "structure_after_relaxing_A": {"symbols": ["O", "O", "O", "O", "O", "O", "O", "O", "O", "O", "O", "O", "O", "O", "O", "O", "O", "O", "O", "O", "O", "O", "O", "O", "O", "O", "O", "O", "O", "O", "O", "O", "O", "O", "O", "O", "In", "In", "In", "Al", "Al", "Al", "Al", "Al", "Al", "Al", "Al", "Al", "Ga", "Ga", "Ga", "Ga", "Ga", "Ga", "Ga", "Ga", "Ga", "Ga", "Ga", "Ga", "O", "O", "O", "O", "O", "O", "O", "O", "O", "O", "O", "O", "O", "O", "O", "O", "O", "O", "O", "O", "O", "O", "O", "O", "O", "O", "O", "O", "O", "O", "O", "O", "O", "O", "O", "O", "In", "In", "In", "Al", "Al", "Al", "In", "In", "In", "Al", "Al", "Al", "Al", "Al", "Al", "Ga", "Ga", "Ga", "Ga", "Ga", "Ga", "Ga", "Ga", "Ga"], "cell": [[15.048914, 0.0, 0.0], [0.0, 3.084, 0.0], [5.996365, 0.0, 27.98523]], "positions": [[3.144675, -0.0, 1.031904], [6.6868, 0.0, 5.625152], [10.21445, 0.0, 10.239877], [11.190546, 1.542, 0.969907], [14.512025, 1.542, 5.564222], [2.988496, 1.542, 10.181911], [13.410529, 0.0, 0.871828], [1.78042, 0.0, 5.567884], [5.317612, 0.0, 10.189495], [5.78795, 1.542, 1.110467], [9.457276, 1.542, 5.715381], [12.985457, 1.542, 10.332543], [8.32974, -0.0, 1.292634], [12.08788, 0.0, 5.825192], [15.608794, 0.0, 10.438901], [0.834573, 1.542, 1.20939], [4.324691, 1.542, 5.798641], [7.847311, 1.542, 10.414627], [10.368673, -0.0, 3.281582], [13.909648, 0.0, 7.953059], [17.424157, 0.0, 12.57953], [2.541328, 1.542, 3.446577], [6.054093, 1.542, 8.043202], [9.576112, 1.542, 12.651198], [5.074314, 0.0, 3.68409], [8.585984, 0.0, 8.288006], [12.100526, 0.0, 12.944172], [12.885524, 1.542, 3.699361], [16.390349, 1.542, 8.292221], [4.8583, 1.542, 12.91847], [15.194583, 0.0, 3.623016], [3.661984, 0.0, 8.227718], [7.198526, 0.0, 12.883449], [7.438187, 1.542, 3.620896], [10.995817, 1.542, 8.170027], [14.520529, 1.542, 12.802376], [11.040397, -0.0, 27.931498], [8.634216, 0.0, 4.588193], [12.155577, 0.0, 9.212088], [18.782799, 1.542, 27.882217], [1.111602, 1.542, 4.606945], [4.645611, 1.542, 9.235814], [13.561909, 0.0, 4.623342], [2.015548, 0.0, 9.212844], [5.537936, 0.0, 13.831509], [5.75051, 1.542, 4.615607], [9.27498, 1.542, 9.191859], [12.780405, 1.542, 13.858255], [15.029085, 0.0, 1.743151], [3.464193, 0.0, 6.351154], [7.003051, 0.0, 11.003829], [7.452754, 1.542, 1.779561], [11.1688, 1.542, 6.305976], [14.69429, 1.542, 10.939428], [3.403371, 0.0, 2.88732], [6.915372, 0.0, 7.48873], [10.437402, 0.0, 12.116348], [11.287167, 1.542, 2.829366], [14.771593, 1.542, 7.418973], [3.238286, 1.542, 12.0431], [13.734265, 0.0, 14.880691], [17.198371, 0.0, 19.616928], [5.638252, -0.0, 24.327551], [6.502188, 1.542, 14.810686], [10.179547, 1.542, 19.547686], [13.674817, 1.542, 24.257309], [8.957512, -0.0, 14.816077], [12.531673, 0.0, 19.471678], [16.011691, -0.0, 24.176502], [16.479298, 1.542, 14.985143], [4.773631, 1.542, 19.718727], [8.256995, 1.542, 24.430027], [4.060492, 0.0, 15.076682], [7.314827, 0.0, 19.873654], [10.807281, -0.0, 24.582333], [11.343362, 1.542, 15.077665], [14.857869, 1.542, 19.81108], [18.34575, 1.542, 24.517252], [5.760449, 0.0, 17.254206], [9.233218, 0.0, 21.910521], [12.742411, -0.0, 26.606957], [13.19492, 1.542, 17.299471], [16.694107, 1.542, 22.029625], [20.194663, 1.542, 26.737125], [15.631201, -0.0, 17.650556], [19.130085, 0.0, 22.373505], [7.588032, -0.0, 27.048045], [8.251597, 1.542, 17.353554], [11.764737, 1.542, 22.095826], [15.275921, 1.542, 26.804156], [10.887805, -0.0, 17.417666], [14.386688, 0.0, 22.140684], [17.871856, -0.0, 26.813938], [17.990786, 1.542, 17.470564], [6.392158, 1.542, 22.25275], [9.889046, 1.542, 26.942554], [15.674549, 0.0, 13.831088], [4.04581, 0.0, 18.529327], [7.538858, -0.0, 23.23244], [8.222748, 1.542, 13.911396], [11.850919, 1.542, 18.538463], [15.332837, 1.542, 23.238042], [9.010481, -0.0, 18.515305], [12.521563, 0.0, 23.255001], [16.022798, 0.0, 27.974236], [16.266297, 1.542, 18.570759], [19.757488, 1.542, 23.316075], [2.226437, 1.542, -0.003804], [10.59274, -0.0, 15.613554], [14.115868, 0.0, 20.333144], [17.594047, -0.0, 25.012158], [18.187931, 1.542, 15.59877], [6.440969, 1.542, 20.402364], [9.929525, 1.542, 25.092337], [14.01662, -0.0, 16.745963], [17.514954, 0.0, 21.472758], [5.966951, -0.0, 26.169558], [6.578485, 1.542, 16.662653], [10.111363, 1.542, 21.397886], [13.624233, 1.542, 26.103903]]}}, "run_times": ["r²SCAN relaxation of a strained layer in the DFT code, 2 runs (20 atoms): 35 s each on 16 vCPUs (AMD EPYC).", "r²SCAN bands and permittivity of a strained layer in the DFT code, 2 runs (20 atoms): 46 to 65 s each on 16 vCPUs (AMD EPYC).", "r²SCAN, HSE06, dielectric-dependent hybrid and spin–orbit levels of a strained layer in the DFT code, 2 runs (20 atoms): 48 to 60 s each on 16 vCPUs (AMD EPYC, Intel Xeon).", "r²SCAN relaxation of the superlattice (120 atoms): 79 s on 16 vCPUs (AMD EPYC)."]}